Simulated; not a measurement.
{"formula": "Hf3N4", "space_group": "I-43d", "property": "point defect", "of": {"defect": "Si on N's site"}, "method": {"name": "DD-RSH-CAM supercell at one k-point, with the atoms held where r²SCAN left them after a search in PBEsol, and corrected for its size", "program": "VASP 6.6.1, with our DFT code for the band gap and the permittivities, and pydefect 0.10.1 for the correction", "known_error": "Four deep acceptors' levels were 0.4 to 1.2 eV deeper than measured."}, "notes": ["Only the nearest neighbours are listed, so longer bonds may be left out.", "The remaining notes are on the crystal's structure and ground state.", "The measured crystal that matches it was made under high pressure, and may be only metastable at normal pressure.", "A real form can lie above another if it is made at high pressure or temperature. DFT can also misrank two forms, as r²SCAN puts rutile above anatase, and hcp Co above bcc.", "The gap in r²SCAN is typically 20 to 30% too narrow, by our tests.", "With spin–orbit coupling a gap in r²SCAN is usually too narrow, so it needn't be nearer the real one than the gap without."], "caution": "Some of these results are doubtful; see the notes after them.", "structure": {"cell": {"a": 6.708}, "sites": [["Hf", "12a", 0.375, 0, 0.25], ["N", "16c", 0.0649, 0.0649, 0.0649]], "relaxed_in": "r²SCAN", "starting_structure": "a measured one from the Crystallography Open Database"}, "values": {"host_band_gap_eV": 1.87, "stable_charges": [3, 1, -1], "transition_levels": [{"charges": "+3/+1", "above_valence_band_eV": 1.0, "below_conduction_band_eV": 0.87}, {"charges": "+1/-1", "above_valence_band_eV": 1.34, "below_conduction_band_eV": 0.53}]}, "ground_state": {"method": "r²SCAN", "program": "our DFT code", "energy_above_hull_meV_per_atom": 87, "magnetic_order": "none"}, "notes_on_the_results": {"notes": ["Charges from +3 to −1 were calculated, in a supercell of 56 atoms whose images lie 9.5 Å apart. There, at one mean-value k-point, away from Γ, VASP relaxed 13 defect structures with PBEsol, and then, with r²SCAN, the best at each charge that the defect held. A relaxation stops, often at its first step in the second functional, once it is predicted to gain under 4 meV more in the first or 8 meV in the second, and that gain is counted. One that runs out of steps may have up to 50 meV left. The size correction (after Kumagai and Oba) uses a static permittivity of 41.", "VASP then ran DD-RSH-CAM on five of the defect's structures and on the perfect cell, with the atoms held. Those are the states that were stable in r²SCAN or might become so, and the hybrid hasn't tested any other charge. The valence-band top is the perfect cell's highest level, moved by r²SCAN's step from its k-point to the true top, and the gap of 1.9 eV is DD-RSH-CAM's by our DFT code. These values leave out spin–orbit coupling, which narrows the ground state's gap by 0.11 eV. DD-RSH-CAM's share of exact exchange falls from 100% at short range to 10% at long range, which is the inverse of the crystal's electronic permittivity, and is half way between at 0.3 Å. Where a band edge is made of d levels whose shell isn't full, DD-RSH-CAM's gap can be far too wide: by 1 to 3 eV in the monoxides from MnO to NiO (Liu et al., 2020, J. Phys.: Condens. Matter 32, 015502). In our tests it is 0.7 eV too wide in TiO₂, whose shell is empty, and in LiCoO₂, whose cobalt has no moment, it is 6.5 eV where HSE06 gives 4.2.", "As the Fermi level rises through the gap, the defect's charge goes from +3 to +1, then −1. (+3/+1) lies 1.00 eV above the valence-band top and 0.87 eV below the conduction-band bottom. It takes more than one electron at once (negative U), and there the charge +2 lies 0.37 eV higher. (+1/−1) lies 1.34 eV above the valence-band top and 0.53 eV below the conduction-band bottom. It takes more than one electron at once (negative U), and there the charge 0 lies 0.24 eV higher.", "Counting from the valence-band top, the study from r²SCAN's energies, in HSE06's gap of 1.9 eV, has (+3/+1) at 1.00 eV; (+1/−1) at 1.37 eV. That puts (+3/+1) 0.94 eV and (+1/−1) 0.58 eV below HSE06's conduction-band bottom.", "At a charge of −1, it has 6 Hf at 2.43 to 2.49 Å and 4 N at 2.61 to 2.86 Å, where N had 6 Hf at 2.19 to 2.46 Å and 4 N at 2.63 to 2.90 Å. At a charge of +1, it has 3 N at 1.87 to 2.81 Å and 3 Hf at 2.45 to 2.61 Å, where N had 6 Hf at 2.19 to 2.46 Å and 3 N at 2.63 Å (of which 3 Hf are now 2.40 to 2.58 Å away), and lies 0.4 Å off the site. At a charge of +3, it has 2 N at 1.83 Å and 3 Hf at 2.50 to 2.57 Å, where N had 6 Hf at 2.19 to 2.46 Å and 3 N at 2.63 Å (of which 3 Hf are now 2.46 to 2.62 Å away and 1 N is now 2.87 Å away), and lies 0.4 Å off the site, and 2 N atoms have moved 0.5 to 0.7 Å towards the defect's site.", "Not every starting structure settled in the search for a distortion that traps an electron at a charge of +1, so a lower state at a charge of 0 may have been missed.", "The remaining notes are on the crystal's structure and ground state.", "The crystal lies 87 meV per atom above another structure of this formula, one from OQMD in space group C2/m."]}, "run_times": {"this_property": ["Our DFT code, r²SCAN DFPT permittivity and Born charges with their ground state (14 atoms, 6×6×6 k-mesh, further k-points of its own for the field's response): 16 s on 16 vCPUs (AMD EPYC).", "Our DFT code, RPA@r²SCAN dielectric matrix at one q-point with its ground state (14 atoms, 2×2×2 k-mesh, 630 empty bands, 150 eV screening cutoff): 13 s on 16 vCPUs (AMD EPYC).", "Our DFT code, DD-RSH-CAM single point (14 atoms, 5×5×5 k-mesh): 49 s on 16 vCPUs (AMD EPYC).", "Our DFT code, DD-RSH-CAM's screened stand-in single point with band energies (14 atoms, 5×5×5 k-mesh, bands at 1 k-point): 79 s on 16 vCPUs (AMD EPYC).", "Our DFT code, HSE06 single point with band energies (14 atoms, 5×5×5 k-mesh, bands at 1 k-point): 54 s on 16 vCPUs (AMD EPYC).", "Our DFT code, r²SCAN single point with band energies (14 atoms, 5×5×5 k-mesh, bands at 4 k-points): 10 s on 4 vCPUs (AMD EPYC).", "Our DFT code, r²SCAN DFPT Γ-point phonons, permittivity and Born charges with their ground state (14 atoms, 6×6×6 k-mesh, further k-points of its own for the field's response): 65 s on 16 vCPUs (AMD EPYC).", "pydefect, finite-size charge corrections, 18 runs: 2 to 4 s each on 4 vCPUs (AMD EPYC), summing to 45 s.", "Its runs, timed or not, include those on the perfect crystal, and the semilocal search for the defect's structures."]}}